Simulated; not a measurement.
{"formula": "Sr2Rh3Ge", "space_group": "R-3m", "property": "relaxed structure and formation energy", "method": {"name": "r²SCAN", "program": "dft", "known_error": "On alloys and other crystals with few anions or none in our tests, it missed measured formation enthalpies by 0.05 eV per atom and volumes by 1.5% on average. Its competing phases and elements may have used one too. Put on one zero, their energies agreed within 0.13 meV per atom in nine of ten, but about one magnetic run in fifty ended in another state."}, "notes": ["A learned potential took the relaxation's first steps, and DFT finished it. No distortion of lower symmetry was looked for, except any that an order of spins or orbitals brings, so the crystal may be unstable against one.", "The hull is built from a list of measured and predicted phases of these elements, in the same method. Most of those were relaxed by a learned potential and then loosely by DFT, which in a few left the potential's cell as it was.", "In our tests the cohesive energies of 22 transition metals missed by 0.4 eV per atom on average, and a compound carries its elements' errors in proportion.", "The states at the Fermi level are averaged over about 0.1 eV.", "The formation energy is relative to fcc Sr (ferromagnetic in r²SCAN, unlike the real metal; the moments lower that metal by about 8 meV per Sr atom), fcc Rh and diamond Ge.", "Our list of phases has no other structure of this formula, so none was compared."], "values": {"formation_energy_eV_per_atom": -0.527, "energy_above_hull_meV_per_atom": 9, "cohesive_energy_eV_per_atom": 4.49, "band_gap_eV": 0.0, "states_at_fermi_level_per_eV_per_atom": 0.49, "unenhanced_sommerfeld_coefficient_mJ_per_K2_per_mol_of_atoms": 1.14, "density_g_per_cm3": 8.11, "volume_Å3_per_atom": 18.99, "magnetic_order": "none", "dimensions_of_bonding": 3, "is_polar": false, "nearest_neighbours_Å": {"Rh–Ge": 2.62, "Sr–Rh": 3.0}, "neighbours": {"Sr": "9 Rh (3 at 3.00 and 6 at 3.24 Å), 4 Sr (1 at 3.12 and 3 at 3.42 Å) and 3 Ge at 3.31 Å", "Rh": "2 Ge at 2.62 Å, 4 Rh at 2.84 Å and 6 Sr (2 at 3.00 and 4 at 3.24 Å)", "Ge": "6 Rh at 2.62 Å and 6 Sr at 3.31 Å [icosahedron]"}, "lowest_mixture_of_other_formulas": [{"formula": "Sr2Rh2Ge", "space_group": "Fdd2", "share_of_atoms": 0.417, "formation_energy_eV_per_atom": -0.595, "structure_is_by_analogy": true}, {"formula": "SrRh2Ge", "space_group": "Cmcm", "share_of_atoms": 0.333, "formation_energy_eV_per_atom": -0.657, "structure_is_by_analogy": true}, {"formula": "SrRh2", "space_group": "Fd-3m", "share_of_atoms": 0.25, "formation_energy_eV_per_atom": -0.278, "structure_is_from": "the Materials Project"}], "energy_above_that_mixture_meV_per_atom": 9}, "structure": {"cell": {"a": 5.68, "c": 12.229}, "sites": [["Sr", "6c", 0, 0, 0.3725], ["Rh", "9d", 0.5, 0, 0.5], ["Ge", "3a", 0, 0, 0]], "relaxed_in": "r²SCAN", "before_relaxation": {"source": "a calculated one from the Alexandria database", "space_group": "R-3m", "cell": {"a": 5.719, "c": 12.376}, "sites": [["Sr", "6c", 0, 0, 0.3725], ["Rh", "9d", 0.5, 0, 0.5], ["Ge", "3a", 0, 0, 0]]}}, "notes_on_the_results": {"notes": ["The relaxed crystal is itself among the listed phases, one from Alexandria.", "No lower state came from starting with parallel spins."]}, "run_times": {"relaxation_and_ground_state": ["The learned potential PET-MAD, first guess at the structure, which DFT may not use (6 atoms): 8 s on 4 vCPUs (AMD EPYC).", "r²SCAN single point, 5 runs (6 atoms): from 7 s (80 k-points, spin-polarised) to 10 s (7×7×7 k-mesh, spin-polarised, light settings) on 4 vCPUs (AMD EPYC), summing to 44 s.", "r²SCAN relaxation (6 atoms, 7×7×7 k-mesh, 4 steps): 10 s on 4 vCPUs (AMD EPYC).", "r²SCAN relaxation (6 atoms, 784 k-points, 4 steps): 7 s on 16 vCPUs (AMD EPYC).", "r²SCAN single point with band energies (6 atoms, 500 k-points, bands at 247 k-points): 22 s on 4 vCPUs (AMD EPYC).", "Together these used 7.5 vCPU-minutes."]}}